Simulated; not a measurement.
{"formula": "Ca2Cu3AuAs4", "space_group": "P-4m2", "property": "Mössbauer parameters", "of": {"nucleus": "197Au"}, "method": {"name": "r²SCAN", "program": "dft", "known_error": "Those of linear gold(I) were 11 to 38% too small, and those of square-planar gold(III) up to 1.9 mm/s off, most of all where the measured one is near zero."}, "notes": ["Spin–orbit coupling is left out, which can move the gradients at and beside Au. In our tests it moved some heavy elements' by next to nothing, and Bi's in Bi₂Se₃ by over half."], "structure": {"cell": {"a": 4.223, "c": 10.336}, "sites": [["Ca", "2g", 0, 0.5, 0.2468], ["Cu", "1a", 0, 0, 0], ["Cu", "2g", 0, 0.5, 0.6257], ["Au", "1b", 0.5, 0.5, 0], ["As", "1c", 0.5, 0.5, 0.5], ["As", "1d", 0, 0, 0.5], ["As", "2g", 0, 0.5, 0.8531]], "relaxed_in": "r²SCAN", "starting_structure": "a calculated one from the Alexandria database"}, "values": {"sites": {"Au": {"isomer_shift_mm_per_s": null, "quadrupole_splitting_mm_per_s": -0.3, "Vzz_1e21_V_per_m2": -2.81, "asymmetry": 0, "Vzz_axis": "along c"}}}, "ground_state": {"method": "r²SCAN", "program": "dft", "energy_above_hull_meV_per_atom": 55, "magnetic_order": "none"}, "notes_on_the_results": {"notes": ["The parameters are for atoms at rest. Velocities are for the γ ray of 77.3 keV. The splitting has the sign of eQVzz, for the ground level's tabulated quadrupole moment Q of +547 mb (Stone, IAEA, INDC(NDS)-0833, 2021).", "At Au the isomer shift comes out as +0.66 mm/s.", "By Löwdin's projections in the DFT code, Au's d orbitals hold 9.66 electrons, and dxy + dx²−y² − (dxz + dyz)/2 − dz² is +0.04, with z along the axis of Vzz. These counts move charge from anions to cations, so they compare only between sites with like neighbours, and to about 0.03 electron. A positive imbalance makes Vzz more positive, but uneven p orbitals, which aren't counted, often outweigh it.", "The isomer shift is against a source in Pt, from the density at the nucleus by a straight line that is fitted to the measured shifts of 12 sites. It misses those by nearly a fifth of their range, so the shift isn't given as a value."]}, "run_times": {"this_property": ["r²SCAN single point with electric field gradients (10 atoms, 2,250 k-points): 98 s on 4 vCPUs (Intel Xeon).", "r²SCAN single point with electric field gradients on a coarser k-mesh as a check (10 atoms, 968 k-points): 1.7 min on 4 vCPUs (Intel Xeon).", "r²SCAN single point (10 atoms, 486 k-points): 58 s on 4 vCPUs (AMD EPYC).", "Together these used 17 vCPU-minutes."]}}